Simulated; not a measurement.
{"property": "capture of carriers at a defect's level", "host": "monoclinic HfO₂", "formula": "HfO2", "space_group": "P2_1/c", "defect": "C on a site of O next to Y on a site of Hf", "symbol": "C_O–Y_Hf", "level": "(-1/-2)", "lies_on": "site 1 of O's 2 kinds (4 Hf at a mean 2.20 Å in the crystal)", "method": "Every value is calculated by DFT, and not measured, in our plane-wave PAW DFT code. Each is under its method's name: the screened hybrid HSE06; DD-r²SCAN, which is r²SCAN with a share of 1/ε∞ = 0.22 of unscreened exact exchange; the middle-range hybrid HISS; or plain r²SCAN, whose gap is too narrow. The cell has 144 sites, on r²SCAN's lattice, with one mean-value k-point and smooth cutoffs centred on 510 eV (HSE06 and HISS) and 540 eV (DD-r²SCAN and r²SCAN). Each charge's start came from a search of many sites, shapes and spins in r²SCAN and HSE06, on an earlier build. HSE06 relaxed those starts. To find two states that a downhill path joins, one charge's structure is then given the other charge and relaxed. Each method relaxed both states at those spins, and followed each along the line through the minima, with closed shells kept unpolarised. Lower electronic states were searched for at both minima's structures, and not at the other points. The points take a looser SCF tolerance than the default, which moved a test's energy by under 0.2 meV. Where the carrier leaves its orbital on the defect, the difference of the two curves is extended as a straight line. Levels have Kumagai and Oba's correction (Phys. Rev. B 89, 195205), and count from that method's own band edges. The ions beyond the cell are added, as a second vibration that a point charge displaces, to the relaxation energies, Huang–Rhys factors, light, barriers and cross-sections. Cross-sections follow Alkauskas, Yan and Van de Walle (Phys. Rev. B 90, 075202), on each method's anharmonic curves. All take HSE06's electron–phonon coupling with the bands within 26 meV of the edge, uncorrected for the cell's charge, and a point charge's Sommerfeld factor at HSE06's harmonic mean mass. That analysis is by our own code. There is no spin–orbit coupling, dispersion term, vibrational entropy or narrowing of the gap by vibrations.", "lab_check": {"result": "This kind missed most of the marks that were set before it was compared with measurements. Only its levels passed. The figures are HSE06's, mostly for Si, Ge and GaN, and no gate oxide or silicon nitride was checked.", "levels": "Passed in HSE06 and DD-r²SCAN, and missed in the other two. 55 of 57 were found, and missed by 0.13 eV on average (10% of the gap), and by up to 0.67. DD-r²SCAN's missed by 0.13, HISS's by 0.18 and r²SCAN's by 0.28. Differences within a host missed by 0.14 eV, which is 90% of their mean size, though those over 0.2 eV had the right sign in 93% of pairs. The only three in oxides (Ga₂O₃ and ZnO) were all about 0.4 eV too shallow (34 to 71% of their depth). HSE06's gaps of GaN and AlN are 8% too narrow, and the other hybrids' 5 to 16% too wide. Oxides' gaps may be further off.", "relaxation_energies": "Missed. 20 were too large by 0.17 eV on average (53% of the measured mean), as an offset and not a factor, and the other hybrids' were larger still. In GaN about 0.07 eV of that comes from how the measured ones are defined. Changes within a host were good to 28%, and those over 0.1 eV had the right sign in 96% of pairs. Ten phonon energies were 37% too low, largely as they leave out the ions beyond the cell.", "light": "Missed. All 16 energies were too low, by 0.45 eV on average (17%; DD-r²SCAN's missed by 12% and HISS's by 11%) and by up to 1.3 in ZnO, though changes over 0.2 eV within a host all had the right sign. Ten widths in GaN were within 11% on average, but their order was unreliable.", "cross_sections": "Missed badly. 30 of 44 got a value. The 16 that release under three times their relaxation energy were off by a median factor of 10, and by up to 10⁵. The other 14 were off by a median factor of about 6,000, and by up to 10¹⁰ or more, nearly all too low, as were all 7 at attractive centres.", "barriers": "Missed. The cross-sections' own had a value for only 11, which missed by 0.02 eV on average, or as much as their size. Of the 16 classical barriers on the curves, 8 were under 0.1 eV, and the rest were 0.12 to 2.3 eV. So a high barrier or a small cross-section here doesn't show that the real capture is slow."}, "known_error": "A random sample, of 69 levels of 25 defects, was repeated in HSE06 in a cell about twice as large, at one k-point. In gaps over 2 eV the levels moved by 0.3% of the gap on average, the relaxation energies by 1.5% of their mean and the barriers by 5% of theirs. In narrower gaps those were 1.3%, 7% and 27%, the last mostly in a few cases. Cross-sections typically moved under twofold, but at worst by over 10⁵ (in Ge). By the later, fuller set of those repeats, about one in nine distances between the minima, and one in seven Huang–Rhys factors, moved by 10% or more. Searching 26 crossings in all coordinates changed their barriers by about 20% of their mean, and lowered 5 by over 0.1 eV. In a small cell, VASP's HSE06 repeated 172 sums of the two relaxation energies to 0.3% of their mean in the wider gaps, and to 0.5% in the narrower. In one more it ended in another electronic state, and was 55% higher. A barrier that rests on an extended curve is rough. Searching 61 defects again, with three times the random moves, found a lower state at 7 of their 183 stable charges (4%).", "definitions": "Q is the mass-weighted distance along the straight line from the higher charge's minimum (x = 0) to the lower's (x = 1). A charge's relaxation energy is its energy at the other's structure above its own minimum. Its phonon energy is from the cell's curvature along Q about that minimum, and its Huang–Rhys factor counts the phonons in its relaxation. A barrier on the curves is the least classical energy at which the two states meet, with the carrier at its band's edge. Tunnelling or a crossing off the line can make a real activation energy far lower, and a repulsive centre's field adds to it. Marcus's is (released − λ)²/4λ, for the mean relaxation energy λ, where the two are within twofold. A capture is inverted if it releases more than the final charge's relaxation energy. Light's energies are vertical ones, between the level and that band's edge. They're given where they lie in the gap and both charges keep the carrier on the defect, and don't show that it glows. A width is at half height, for a Gaussian. It takes one vibration along the line for all those in the cell, and so is narrower than they would give wherever soft and stiff ones both take part. A cross-section is for direct capture by many phonons alone, into one final structure, and is the coefficient over √(3kT/m), with the density-of-states mass. It leaves out capture through excited or hydrogen-like states, other vibrations, Auger capture and light, so a real one can be far larger. The carrier is taken to be in its band, though many oxides trap holes by themselves. A host's atom between the sites, with an empty site beside it, has sometimes just swung aside by about 1 Å, with its bonds whole. A small v is a vacancy.", "notes_with_values_in_HSE06_unless_they_name_another_method": ["In this host HSE06 traps a hole with no defect, about 0.11 eV from its band's edge. So a defect binds one only by as much as its level is deeper than that.", "Some of these results are doubtful; see the notes after them."], "band_gap_eV": {"HSE06": 5.72, "DD-r²SCAN": 6.58, "HISS": 6.58, "r²SCAN": 4.59}, "level_above_valence_band_eV": {"HSE06": 2.42, "DD-r²SCAN": 2.75, "HISS": 2.99, "r²SCAN": 1.63}, "distance_between_the_minima_u½Å": {"HSE06": 2.71, "DD-r²SCAN": 2.54, "HISS": 2.61, "r²SCAN": 2.52}, "longest_move_of_an_atom_Å": {"HSE06": 0.26, "DD-r²SCAN": 0.18, "HISS": 0.16, "r²SCAN": 0.25}, "part_of_each_relaxation_energy_from_ions_beyond_the_cell_eV": 0.28, "states": [{"charge": -1, "net_spin_μB": 0, "structure_in_HSE06": "One C lies 0.31 Å from a 4-fold site of O, with 3 Hf at 2.19 to 2.28 Å, 6 O at 2.48 to 2.78 Å and 1 Y at 2.58 Å. One Y lies on a 7-fold site of Hf, with 6 O at 2.13 to 2.32 Å and 1 C at 2.58 Å. Those two atoms are 2.58 Å apart.", "relaxation_energy_eV": {"HSE06": 0.95, "DD-r²SCAN": 0.98, "HISS": 1.05, "r²SCAN": 0.83}, "phonon_energy_meV": {"HSE06": 28, "DD-r²SCAN": 30, "HISS": 31, "r²SCAN": 27}, "Huang_Rhys_factor": {"HSE06": 28.0, "DD-r²SCAN": 27.0, "HISS": 28.0, "r²SCAN": 24.0}}, {"charge": -2, "net_spin_μB": 1, "structure_in_HSE06": "One C lies on a 4-fold site of O, with 3 Hf at 2.14 to 2.19 Å, 1 Y at 2.35 Å and 3 O at 2.67 to 2.77 Å. One Y lies on a 7-fold site of Hf, with 6 O at 2.16 to 2.35 Å and 1 C at 2.35 Å. Those two atoms are 2.35 Å apart.", "relaxation_energy_eV": {"HSE06": 1.17, "DD-r²SCAN": 1.11, "HISS": 1.15, "r²SCAN": 1.05}, "phonon_energy_meV": {"HSE06": 32, "DD-r²SCAN": 33, "HISS": 33, "r²SCAN": 32}, "Huang_Rhys_factor": {"HSE06": 31.0, "DD-r²SCAN": 28.0, "HISS": 30.0, "r²SCAN": 28.0}}], "electron_capture": {"reaction": "C_O–Y_Hf(-1) + e⁻ → C_O–Y_Hf(-2)", "centre": "repulsive", "energy_released_eV": {"HSE06": 3.3, "DD-r²SCAN": 3.83, "HISS": 3.58, "r²SCAN": 2.96}, "Marcus's_barrier_eV": {"HSE06": 1.18, "DD-r²SCAN": 1.86, "HISS": 1.4, "r²SCAN": 1.07}, "emitted_light_eV": {"HSE06": 2.13, "DD-r²SCAN": 2.73, "HISS": 2.43, "r²SCAN": 1.9}, "its_width_at_0_K_eV": {"HSE06": 0.56, "DD-r²SCAN": 0.54, "HISS": 0.54, "r²SCAN": 0.54}, "absorbed_light_that_frees_the_carrier_eV": {"HSE06": 4.26, "DD-r²SCAN": 4.81, "HISS": 4.63, "r²SCAN": 3.79}, "direct_multiphonon_cross_section_at_300_K_cm²": {"HSE06": "under 1e-24", "DD-r²SCAN": "under 1e-24", "HISS": "under 1e-24", "r²SCAN": 6.4e-24}, "in_HSE06": {"coupling_eV_per_u½Å": 0.012, "coupling_taken_at": "C_O–Y_Hf(-2)", "Sommerfeld_factor_at_300_K": 0.009}}, "hole_capture": {"reaction": "C_O–Y_Hf(-2) + h⁺ → C_O–Y_Hf(-1)", "centre": "attractive", "energy_released_eV": {"HSE06": 2.42, "DD-r²SCAN": 2.75, "HISS": 2.99, "r²SCAN": 1.63}, "Marcus's_barrier_eV": {"HSE06": 0.43, "DD-r²SCAN": 0.7, "HISS": 0.82, "r²SCAN": 0.12}, "emitted_light_eV": {"HSE06": 1.46, "DD-r²SCAN": 1.77, "HISS": 1.94, "r²SCAN": 0.79}, "its_width_at_0_K_eV": {"HSE06": 0.47, "DD-r²SCAN": 0.48, "HISS": 0.5, "r²SCAN": 0.45}, "absorbed_light_that_frees_the_carrier_eV": {"HSE06": 3.59, "DD-r²SCAN": 3.85, "HISS": 4.14, "r²SCAN": 2.68}, "doubts_on_the_cross_section": "With the coupling at C_O–Y_Hf(-2) instead, HSE06 gives 1.5e-21 cm². An attractive centre often captures much faster through its hydrogen-like states.", "direct_multiphonon_cross_section_at_300_K_cm²": {"HSE06": 1e-19, "DD-r²SCAN": 9.8e-22, "HISS": 9.5e-23, "r²SCAN": 1e-15}, "its_range_among_the_hybrids_in_decades": 3.0, "in_HSE06": {"coupling_eV_per_u½Å": 0.015, "coupling_taken_at": "C_O–Y_Hf(-1)", "Sommerfeld_factor_at_300_K": 30.0, "coefficient_at_300_K_cm³_per_s": 6.7e-13, "cross_section_cm²": {"150 K": 3.4e-20, "450 K": 4.8e-19}, "its_activation_energy_near_300_K_eV": 0.08}}, "agreement_between_methods": {"the_level_lies": {"in the gap's lower half": "HSE06, DD-r²SCAN, HISS and r²SCAN"}, "the_lower_barrier_on_the_curves_is": {"the electron's": "HSE06", "the hole's": "DD-r²SCAN and r²SCAN", "neither, within 0.05 eV or both too high": "HISS"}, "the_electron's_capture_is": {"inverted": "HSE06, DD-r²SCAN, HISS and r²SCAN"}, "the_hole's_capture_is": {"inverted": "HSE06, DD-r²SCAN, HISS and r²SCAN"}, "range_of_λ_among_the_hybrids_as_percent_of_its_mean": 5}, "atoms_in_HSE06": {"orbital_that_takes_the_carrier": "By Löwdin's projections at x = 0.5 and one k-point, which can make like atoms differ, it has 60% on C1 (mostly p) and 7% on Y1 (mostly d), and 1% on the half of the atoms that is furthest from the defect.", "bonds_and_near_distances_that_change_most_Å_from_-1_to_-2": ["C1–Y1 2.579 → 2.353", "Hf3–C1 2.281 → 2.180", "Hf5–O3 2.190 → 2.129", "Hf1–C1 2.193 → 2.136", "Hf4–O7 2.088 → 2.034", "Hf1–O10 2.120 → 2.173"], "columns": "atom | place at x = 0, in Å from the defect's middle | move to x = 1, in Å | moments at x = 0 and 1, in μB | Bader charges likewise", "nearest_atoms": ["C1 | 0.70 -0.60 0.90 | -0.14 0.07 -0.07 | 0.00 0.56 | -1.20 -1.62", "Y1 | -0.70 0.60 -0.90 | 0.03 -0.02 0.06 | 0.00 0.11 | 2.24 2.20", "O1 | -2.52 1.68 -1.22 | 0.01 0.01 0.01 | 0.00 0.01 | -1.36 -1.37", "O2 | -1.85 -1.03 -0.10 | -0.09 0.02 -0.02 | 0.00 0.02 | -1.37 -1.36", "Hf1 | 1.13 1.09 2.23 | -0.03 -0.05 -0.06 | 0.00 0.06 | 2.65 2.63", "Hf2 | 1.54 -2.04 -0.54 | -0.03 0.03 0.07 | 0.00 0.04 | 2.68 2.67", "O3 | 0.03 2.08 0.62 | -0.01 0.10 -0.02 | 0.00 0.01 | -1.41 -1.41", "O4 | -1.46 -0.12 -2.88 | 0.00 -0.01 0.02 | 0.00 0.00 | -1.37 -1.37", "Hf3 | -1.14 -1.62 1.78 | 0.02 0.03 -0.05 | 0.00 0.05 | 2.68 2.64", "O5 | 0.94 -0.61 -1.95 | 0.03 -0.01 -0.02 | 0.00 0.02 | -1.41 -1.41", "O6 | 0.48 2.18 -2.11 | 0.01 -0.01 0.00 | 0.00 0.00 | -1.41 -1.41", "O7 | 2.15 -2.52 1.48 | 0.16 -0.20 -0.05 | 0.00 0.03 | -1.31 -1.36", "O8 | 0.01 -0.57 3.44 | 0.00 0.01 -0.01 | 0.00 0.03 | -1.39 -1.40", "O9 | 2.86 -0.05 2.46 | -0.01 -0.03 0.00 | 0.00 0.01 | -1.35 -1.36", "Hf4 | 1.08 -4.19 2.15 | 0.02 -0.01 0.01 | 0.00 0.00 | 2.77 2.76", "Hf5 | -1.11 3.58 1.73 | 0.01 0.01 0.00 | 0.00 0.00 | 2.77 2.77", "O10 | 1.86 1.66 4.13 | 0.00 -0.01 -0.02 | 0.00 0.00 | -1.37 -1.37"]}, "curves_in_HSE06": {"columns": "x | Q in u½Å | the cell's energy in eV above its own minimum, of C_O–Y_Hf(-1) | of C_O–Y_Hf(-2). Brackets mark a point that the curve leaves out, as one charge's electrons are changing their state there or before it, and a dash one that wasn't obtained.", "points": ["-1.98 | -5.36 | 2.598 | –", "-1.45 | -3.92 | 1.396 | (4.949)", "-0.94 | -2.56 | 0.598 | 3.349", "-0.46 | -1.24 | 0.140 | 1.888", "0.00 | 0.00 | 0.000 | 0.890", "0.25 | 0.68 | 0.042 | 0.501", "0.50 | 1.35 | 0.168 | 0.223", "0.75 | 2.03 | 0.377 | 0.056", "1.00 | 2.71 | 0.670 | 0.000", "1.40 | 3.78 | 1.302 | 0.143", "1.81 | 4.90 | 2.193 | 0.607", "2.22 | 6.02 | 3.326 | 1.411", "2.64 | 7.15 | 4.761 | 2.616"]}, "host_crystal": {"primitive_cell_Å": ["5.1136 0.0000 -0.0068", "0.0000 5.1816 0.0000", "-0.8647 0.0000 5.2237"], "supercell_matrix": [[-1, 2, -1], [1, 2, 1], [2, -1, -1]], "nearest_image_Å": 12.4, "means_over_directions_in_r²SCAN": {"optical_permittivity": 4.55, "static_permittivity": 17.6, "mean_longitudinal_optical_phonon_meV": 83}, "masses_of_one_band_and_valley_in_HSE06": {"electron": {"density_of_states": 1.6, "harmonic_mean": 1.3}, "hole": {"density_of_states": 3.1, "harmonic_mean": 2.7}}}, "notes_on_the_results": {"notes_with_values_in_HSE06_unless_they_name_another_method": ["This C_O–Y_Hf(-1) lies 0.95 eV above the lowest that was found at that charge, and so is metastable. The level between the two charges' lowest states is at 3.37 eV from the valence band's edge.", "C_O–Y_Hf(-1) is never the lowest charge (a negative U), by at least 0.03 eV: 0 and -2 are equal at 3.40 eV from the valence band's edge, though their lowest states and its own aren't all on one kind of site.", "At its own structure C_O–Y_Hf(-1) has a lower electronic state than the one whose values are given: by 0.17 eV in HSE06 (net spin 0 μB), 0.41 eV in DD-r²SCAN (net spin 2 μB), 0.38 eV in HISS (net spin 2 μB) and 0.27 eV in r²SCAN (net spin 0 μB).", "At the other charge's structure C_O–Y_Hf(-1) has a lower electronic state than the one whose values are given: by 0.51 eV in HSE06 (net spin 2 μB), 0.54 eV in DD-r²SCAN (net spin 0 μB), 0.64 eV in HISS (net spin 2 μB) and 0.48 eV in r²SCAN (net spin 2 μB).", "In the search for starts this pair at -2 lay above its separated parts at every Fermi level, so there it isn't bound, and would last only while they can't move."]}, "run_times": ["HSE06 relaxation and search for lower electronic states in our DFT code, 4 runs (144 atoms): 33 to 367 s each on one H100.", "HSE06 in our DFT code: both charges' relaxations, the points of both curves, and the searches for lower electronic states (144 atoms): 810 s on one H100.", "HSE06 relaxation of the perfect supercell, and band edges in the primitive cell, in our DFT code (144 atoms): 19 s on one H200.", "HSE06 electron–phonon couplings with the band edges in our DFT code (144 atoms): 183 s on one H100.", "DD-r²SCAN in our DFT code: both charges' relaxations, the points of both curves, and the searches for lower electronic states (144 atoms): 409 s on one H100.", "DD-r²SCAN relaxation of the perfect supercell, and band edges in the primitive cell, in our DFT code (144 atoms): 17 s on one H200.", "HISS in our DFT code: both charges' relaxations, the points of both curves, and the searches for lower electronic states (144 atoms): 454 s on one H100.", "HISS relaxation of the perfect supercell, and band edges in the primitive cell, in our DFT code (144 atoms): 49 s on one H200.", "r²SCAN in our DFT code: both charges' relaxations, the points of both curves, and the searches for lower electronic states (144 atoms): 2,749 s on 32 vCPUs (Intel Xeon 6975P-C).", "r²SCAN relaxation of the perfect supercell, and band edges in the primitive cell, in our DFT code (144 atoms): 20 s on 32 vCPUs (AMD EPYC)."]}